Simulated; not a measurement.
{"formula": "CuTi2S4", "space_group": "R-3m", "property": "electric field gradients and quadrupole couplings", "method": {"name": "r²SCAN", "program": "dft", "known_error": "In our tests on 74 crystals, none a known magnet or with a U, 83 quadrupole couplings lay typically 10% from the measured ones, but small ones can be far off, and in four salts with nearly degenerate d orbitals Fe's Mössbauer splittings were mostly 1.6 to 3 times too large."}, "notes": ["The gradients are for atoms at rest. Vzz is the tensor's principal value of largest size. A coupling is the size of eQVzz/h, for the isotope's tabulated quadrupole moment Q (Stone, IAEA, INDC(NDS)-0833, 2021). A site's number counts its element's sites in the structure's order.", "The gradients are those of the magnetic state, whose order, uneven filling of the orbitals or slight distortion can give a site a gradient or an asymmetry that the structure's symmetry forbids. Where it makes a site's atoms differ, the largest is given. An NQR line leaves out the hyperfine field of that order, which would split it.", "The remaining notes are on the crystal's structure and ground state.", "A real form can lie above another if it is made at high pressure or temperature. DFT can also misrank two forms, as r²SCAN puts rutile above anatase, and hcp Co above bcc.", "Without a U, r²SCAN can turn an insulating sulfide or selenide with moments into a metal, as r²SCAN did GaV₄S₈ in our tests, though most such metals had no gap in HSE06 either.", "r²SCAN can give a metal moments that are too large, or that the real one lacks, and can choose the wrong order."], "caution": "Some of these results are doubtful; see the notes after them.", "values": {"sites": {"Cu1": {"Vzz_1e21_V_per_m2": -0.03}, "Cu2": {"Vzz_1e21_V_per_m2": 0.04}, "Ti1": {"Vzz_1e21_V_per_m2": null}, "Ti2": {"Vzz_1e21_V_per_m2": 1.31, "asymmetry": 0.0, "isotope": "49Ti", "quadrupole_coupling_size_MHz": 7.84, "highest_NQR_line_MHz": 1.68}, "Ti3": {"Vzz_1e21_V_per_m2": 1.77, "asymmetry": 0.62, "isotope": "49Ti", "quadrupole_coupling_size_MHz": 10.5, "highest_NQR_line_MHz": 2.17}, "S1": {"Vzz_1e21_V_per_m2": 2.04, "asymmetry": 0.0, "isotope": "33S", "quadrupole_coupling_size_MHz": 3.42, "highest_NQR_line_MHz": 1.71}, "S2": {"Vzz_1e21_V_per_m2": 1.95, "asymmetry": 0.0, "isotope": "33S", "quadrupole_coupling_size_MHz": 3.27, "highest_NQR_line_MHz": 1.63}, "S3": {"Vzz_1e21_V_per_m2": 2.21, "asymmetry": 0.6, "isotope": "33S", "quadrupole_coupling_size_MHz": 3.7, "highest_NQR_line_MHz": 1.96}, "S4": {"Vzz_1e21_V_per_m2": 2.88, "asymmetry": 0.34, "isotope": "33S", "quadrupole_coupling_size_MHz": 4.83, "highest_NQR_line_MHz": 2.46}}}, "structure": {"cell": {"a": 7.022, "c": 34.694}, "sites": [["Cu", "6c", 0, 0, 0.1465], ["Cu", "6c", 0, 0, 0.3127], ["Ti", "3a", 0, 0, 0], ["Ti", "3b", 0, 0, 0.5], ["Ti", "18h", 0.1662, 0.8338, 0.2511], ["S", "6c", 0, 0, 0.2115], ["S", "6c", 0, 0, 0.3767], ["S", "18h", 0.1593, 0.8407, 0.5422], ["S", "18h", 0.1603, 0.8397, 0.9563]], "relaxed_in": "r²SCAN", "starting_structure": "a measured one from the Crystallography Open Database"}, "ground_state": {"method": "r²SCAN", "program": "dft", "energy_above_hull_meV_per_atom": 22, "magnetic_order": "ferromagnetic", "kind_of_order_is_decided_in_this_method": false}, "notes_on_the_results": {"notes": ["In 10²¹ V/m², Vzz comes out as −1.58 (asymmetry 0.00) at Ti1. That isn't given as a value, since it changes much with the k-points.", "At Cu2, a coarser mesh of k-points changes the gradient by 95%.", "By Löwdin's projections, Cu1's d orbitals hold 9.71 electrons, and dxy + dx²−y² − (dxz + dyz)/2 − dz² is 0.00, with z along the axis of Vzz; Cu2's d orbitals hold 9.67 electrons, and dxy + dx²−y² − (dxz + dyz)/2 − dz² is −0.01, with z along the axis of Vzz. These counts move charge from anions to cations, so they compare only between sites with like neighbours, and to about 0.03 electron. A positive imbalance makes Vzz more positive, but uneven p orbitals, which aren't counted, often outweigh it.", "At Ti2, Ti3, S1, S2, S3 and S4, a coarser mesh of k-points may change the gradient by up to a quarter, or by 0.04 × 10²¹ V/m² where it is small.", "At Cu1 the asymmetry comes out as 0.00, with Vzz along c (towards a neighbouring S), and 63Cu's coupling and highest NQR line as 0.167 and 0.084 MHz. Only Vzz is given as a value, and it shows only that the gradient is near zero, since in a metal so small a one may be mostly the k-mesh's noise.", "At Cu2 the asymmetry comes out as 0.00, with Vzz along c (towards a neighbouring S), and 63Cu's coupling and highest NQR line as 0.193 and 0.097 MHz. Only Vzz is given as a value, and it shows only that the gradient is near zero, since in a metal so small a one may be mostly the k-mesh's noise.", "The remaining notes are on the crystal's structure and ground state.", "The crystal lies 22 meV per atom above another structure of this formula, a measured one (COD 4311684) in space group Fd-3m.", "The magnetic order is undecided, since the lowest states are too close to rank with confidence."]}, "run_times": {"this_property": ["r²SCAN single point with electric field gradients, 2 runs (28 atoms, spin-polarised): 43 s (108 k-points) and 83 s (242 k-points) on 16 vCPUs (AMD EPYC).", "r²SCAN single point (28 atoms, 196 k-points, spin-polarised): 86 s on 16 vCPUs (AMD EPYC).", "Together these used 57 vCPU-minutes."]}}